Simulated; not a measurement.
{"formula": "V6SnAs", "space_group": "Pm-3", "property": "magnetic ground state among collinear orders", "method": {"name": "r²SCAN", "program": "dft", "known_error": "On metals of V to Ni other than oxides and halides in our tests, it told rightly whether a magnet has a net moment or is an antiferromagnet in 82 of 96, made strong magnets' net moments 14% too large on average, and gave moments to 13 of 22 that have no magnetic order. Its competing phases and elements may have used any of our builds. Put on one zero, their energies agreed within 0.13 meV per atom in nine of ten, but about one magnetic run in fifty ended in another state."}, "notes": ["The values leave out spin–orbit coupling."], "structure": {"cell": {"a": 4.824}, "sites": [["V", "6f", 0.2618, 0, 0.5], ["Sn", "1a", 0, 0, 0], ["As", "1b", 0.5, 0.5, 0.5]], "relaxed_in": "r²SCAN", "starting_structure": "a calculated one from the Open Quantum Materials Database"}, "values": {"magnetic_order": "none", "kind_of_order_is_decided_in_this_method": true, "net_moment_μB_per_formula_unit": 0.0}, "ground_state": {"method": "r²SCAN", "program": "dft", "energy_above_hull_meV_per_atom": 38}, "notes_on_the_results": {"notes": ["No lower state came from starting with parallel or opposed spins."]}}